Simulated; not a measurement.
{"film": "amorphous In–Ga–Zn oxide (In:Ga:Zn = 1:1:4)", "defect": "an oxygen vacancy", "method": "Plane-wave PAW DFT in VASP 6.6.1, with the potentials In_d, Ga_d_GW, Zn, O and H, at 450 eV, in a periodic amorphous cell of about 72 metal atoms, made self-consistent at the one k-point (¼, ¼, ¼). Each run begins with a rough one in PBEsol, which in a charged cell gives a BRMIX warning, as it starts from neutral atoms. Every run is a single point at a structure that r²SCAN relaxed in our DFT code, in a cell that a learned potential had quenched. A defect's structure is a minimum from a search about one site. It needn't be the lowest there, nor its charge the stable one. The cell has one defect for about 100 O, and a uniform background cancels any charge. Its O are matched to the perfect film's by the least movement, which also names any vacant site, and a distance from the defect is from the nearest of that site and its H. r²SCAN and LAK are meta-GGAs, and HSE06 is a screened hybrid. A quadrupole coupling, as NMR sees it, is C_Q = eQV_zz/h, where V_zz is the largest principal value in size of the electric field gradient at the nucleus, with the atoms at rest and no spin. η is that tensor's asymmetry, from 0 to 1, and near 1 the sign of C_Q means little. Q is 2.85783 for ²H, −25.58 for ¹⁷O, 772 for ¹¹⁵In, 107 for ⁷¹Ga and 122 for ⁶⁷Zn, in mb (Pyykkö, Mol. Phys. 116, 1328, 2018), the last good to 8%. The cores are frozen, so their polarisation is left out. The atoms described are any H, any hydroxyl's O, the nearest metal to any H on metal and, where electrons are trapped, the nearby metal or pair of metals whose spheres gain most s electrons in r²SCAN. Beside an H, those must also match the metals that hold the electrons in our DFT code. If that leaves no O or no metal, the most changed one is added, which is that within 4 Å whose 1s level the defect moves most, up or down. In, Ga and Zn count as bonded to O within 2.65, 2.35 and 2.5 Å, and to H within 2.45, 2.2 and 2.25, and H to O within 1.3.", "film's_making": "The film is modelled by 6 cubic, periodic and stoichiometric cells of 156 atoms, with no surface and no hydrogen of their own. A learned potential cooled each from a melt, at 10 K/ps from 1,900 to 700 K, at no pressure. 2 more of this film's cells were dropped for beginning to crystallise. r²SCAN relaxed the cells to zero pressure, though a cube keeps a shear stress of about 1 GPa, and aged them: it put a vacancy (neutral, and +2) or a proton at each O, or a hydride beside each metal atom, relaxed, undid that and relaxed again, and kept any form that was over 0.04 eV lower with no O–O or metal–metal bond. A wider search can still find lower ones. A sputtered or ALD film isn't made so, and its structure may differ.", "known_errors": "Against PySCF's r²SCAN with all electrons in 11 small molecules, the gradients at In, Ga and Zn were on average 10 to 12% too small with the usual potentials, and 2 to 4% with semicore ones, which free the next s and p shells. With either they were about 4% too small at O, and 3% too large at H. In four cells of amorphous InGaZnO₄, semicore potentials raised In's by 10%, Ga's by 9% and Zn's by 4%. No value here is corrected for that. In five defects' cells with the usual potentials, a cutoff of 600 eV or four k-points moved an element's in r²SCAN by under 1% on average. No larger cell was tried, and no second code has repeated a film.", "lab_check": "Against seven measured couplings of Zn, Ga and O in crystalline oxides and hydroxides, r²SCAN's median miss was 20%, which misses our bar of 15%, LAK's 20% and HSE06's 18%. r²SCAN's were 20 to 26% too small at three Ga, 43% at the one Zn, and up to 17% too large at three O. With semicore potentials, which we tried afterwards, its median miss was 18%. We found none at In or H, or in a film.", "series": "Quadrupole couplings: oxygen vacancies in amorphous In–Ga–Zn oxide (In:Ga:Zn = 1:1:4)", "cell": {"name": "cell 4, site 125", "atoms_with_no_defect": "In12 Ga12 Zn48 O84", "side_Å": 12.52, "film's_density_g/cm³": 5.7}, "charge": "+2", "metals_about_the_vacant_site_in_the_perfect_film": "InZn3", "atoms_within_4_Å_of_the_defect_or_described_below,_by_their_numbers_in_this_cell,_xyz_in_Å": "the vacant site: 0.00 0.00 0.00; Zn 44: 0.34 0.63 -1.78; O 131: 1.50 1.26 0.08; Zn 65: -0.14 -2.05 0.01; In 5: 0.64 0.83 1.89; O 105: -1.39 1.50 -1.40; Zn 25: -2.26 1.12 0.28; O 122: -1.31 1.52 1.93; O 93: -1.60 -2.01 -1.19; O 94: 1.76 -2.24 0.28; O 79: 0.63 -0.96 2.83; O 87: 0.26 -0.78 -3.06; O 152: -0.72 -3.10 1.46; O 120: 1.17 2.22 -2.58; Zn 69: 3.16 -1.48 -1.00; Ga 14: -0.90 -2.02 2.90; O 115: -3.66 -0.17 0.04; In 10: 1.50 3.35 -0.74; Ga 15: -3.38 -1.41 -1.20; O 80: -0.40 3.89 0.05; O 95: -2.45 -1.10 2.89; In 7: 3.74 1.35 0.43", "nuclei": [{"nucleus": "¹⁷O of atom 131", "is": "the most changed O within 4 Å", "neighbours_(and_how_many_O_each_metal_has)": "In at 2.05 Å (4 O), In at 2.25 Å (6 O), In at 2.27 Å (6 O), Zn at 2.28 Å (4 O)", "from_the_defect_Å": 1.96, "in_the_perfect_film": "Zn at 2.05 Å (4 O), In at 2.06 Å (5 O), In at 2.12 Å (6 O), In at 2.16 Å (6 O)", "moved_from_there_Å": 1.17, "in_the_perfect_film_in_r²SCAN": {"C_Q_MHz": 2.37, "η": 0.69}, "C_Q_MHz": {"r²SCAN": 2.66, "LAK": 2.49, "HSE06": 2.79}, "η": {"r²SCAN": 0.7, "LAK": 0.65, "HSE06": 0.76}}, {"nucleus": "⁶⁷Zn of atom 65", "is": "the most changed metal within 4 Å", "neighbours": "O at 1.88, 1.89 and 1.93 Å; nearest metal Ga at 2.77 Å", "from_the_defect_Å": 2.05, "in_the_perfect_film": "O at 1.88, 1.89, 2.02 and 2.08 Å; nearest metal Ga at 2.89 Å", "moved_from_there_Å": 0.18, "in_the_perfect_film_in_r²SCAN": {"C_Q_MHz": 32.8, "η": 0.84}, "C_Q_MHz": {"r²SCAN": 51.8, "LAK": 52.6, "HSE06": 52.7}, "η": {"r²SCAN": 0.19, "LAK": 0.18, "HSE06": 0.23}}], "other_atoms_within_4_Å": {"columns": "the atom (and its neighbours), its distance from the defect in Å, C_Q in MHz in the perfect film in r²SCAN, the same here in r²SCAN, LAK and HSE06, and η here in r²SCAN", "rows": ["Zn 44 (4 O) 1.92 21.0 24.1 24.6 24.9 0.74", "In 5 (4 O, was 5 O) 2.17 201 -147 -146 -154 0.40", "O 105 (Zn4) 2.48 1.59 1.86 1.81 1.93 0.60", "Zn 25 (4 O) 2.54 22.5 28.6 29.2 29.2 0.31", "O 122 (InZn3) 2.78 1.26 -1.34 -1.22 -1.53 0.65", "O 93 (GaZn3) 2.83 -3.36 -3.98 -3.82 -4.14 0.43", "O 94 (GaZn3) 2.86 -3.62 3.00 2.89 3.07 0.90", "O 79 (InGaZn, was InGaZn2) 3.06 -2.15 3.58 3.37 3.76 0.51", "O 87 (Zn3) 3.17 4.16 5.05 4.75 5.19 0.28", "O 152 (GaZn2) 3.50 4.36 4.40 4.04 4.62 0.19", "O 120 (In2Zn2) 3.60 -2.05 -1.87 -1.78 1.97 0.94", "Zn 69 (4 O) 3.63 -19.5 -18.5 -18.8 -19.1 0.78", "Ga 14 (4 O) 3.65 -11.1 -13.4 -13.4 -14.2 0.75", "O 115 (GaZn2) 3.66 4.85 4.83 4.49 4.99 0.93", "In 10 (6 O) 3.75 113 -112 -112 -120 0.79", "Ga 15 (4 O) 3.86 -16.9 -18.7 -18.7 -19.6 0.44", "O 80 (InZn3) 3.91 -3.62 -3.83 -3.72 -3.94 0.27", "O 95 (GaZn2) 3.94 5.21 5.03 4.65 5.22 0.31", "In 7 (6 O) 4.00 184 -129 -129 -137 0.76"]}, "run_times": ["r²SCAN ground state, with core levels and field gradients, in VASP, 2 runs (155 to 156 atoms): 666 to 668 s each on 16 vCPUs (AMD EPYC, Intel Xeon).", "LAK ground state, with core levels and field gradients, in VASP (155 atoms): 857 s on 16 vCPUs (AMD EPYC).", "HSE06 ground state, with core levels and field gradients, in VASP (155 atoms): 1,893 s on 16 vCPUs (AMD EPYC)."]}